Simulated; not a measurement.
{"series": "Responses to fields and strains: AlN with 12 X on cation sites and 6 V on cation sites, in a cell of 48 formula units, stress-free", "what_changes": "the element X", "about": "These values are gathered from the members' own records, and the series may have further members that aren't given here. A pair of members is compared in the methods that have both. The methods disagree on it if two put it in opposite orders, each by more than any stated margin, and it's otherwise too close to tell if one is within that margin. Signs are counted likewise. A percentage is null where the mean size is within the margin. Agreement between methods doesn't show that they're right.", "quantities": [{"quantity": "the wurtzite phase's static permittivity along c", "methods_and_checks": ["DFT, for one domain at 0 K, from structures that the learned potential PET-MAD proposed. Each functional has its own relaxations. Against measurements, the static permittivity of stress-free cells in r²SCAN+rVV10 had errors of −35 to +15% (9 values) in AlN and its alloys."], "members": [{"member": "Mg", "note": "Its own record lists a doubt. In r²SCAN+rVV10, r²SCAN, PBEsol and LDA the wurtzite phase's gap is under 0.6 eV, where a functional's error in the gap can weigh heavily on the responses.", "r²SCAN+rVV10": 12.76, "r²SCAN": 12.8, "PBEsol": 14.11, "LDA": 13.85, "HSE06": 12.38}, {"member": "Ca", "note": "No value in r²SCAN+rVV10. It had 1 of its 24 columns turn over."}, {"member": "Zn", "note": "No value in r²SCAN+rVV10. Its gap is under 0.3 eV, so no response was calculated.", "HSE06": 13.13}]}, {"quantity": "the wurtzite phase's e33, in C/m²", "methods_and_checks": ["DFT, for one domain at 0 K, from structures that the learned potential PET-MAD proposed. Each functional has its own relaxations. Against measurements, the constants e of stress-free cells in r²SCAN+rVV10 had errors of −13 to +24% (14 values) in AlN and its alloys."], "members": [{"member": "Mg", "note": "Its own record lists a doubt. In r²SCAN+rVV10, r²SCAN, PBEsol and LDA the wurtzite phase's gap is under 0.6 eV, where a functional's error in the gap can weigh heavily on the responses.", "r²SCAN+rVV10": 1.72, "r²SCAN": 1.64, "PBEsol": 1.84, "LDA": 1.97, "HSE06": 1.6}, {"member": "Ca", "note": "No value in r²SCAN+rVV10. It had 1 of its 24 columns turn over."}, {"member": "Zn", "note": "No value in r²SCAN+rVV10. Its gap is under 0.3 eV, so no response was calculated.", "HSE06": 1.27}]}, {"quantity": "the wurtzite phase's d33 with its plane clamped, in pm/V", "methods_and_checks": ["DFT, for one domain at 0 K, from structures that the learned potential PET-MAD proposed. Each functional has its own relaxations. Against measurements, the constants d of stress-free cells in r²SCAN+rVV10 had errors of −22 to +28% (9 values) in AlN and its alloys."], "members": [{"member": "Mg", "note": "Its own record lists a doubt. In r²SCAN+rVV10, r²SCAN, PBEsol and LDA the wurtzite phase's gap is under 0.6 eV, where a functional's error in the gap can weigh heavily on the responses.", "r²SCAN+rVV10": 6.88, "r²SCAN": 6.52, "PBEsol": 8.16, "LDA": 8.43, "HSE06": 6.39}, {"member": "Ca", "note": "No value in r²SCAN+rVV10. It had 1 of its 24 columns turn over."}, {"member": "Zn", "note": "No value in r²SCAN+rVV10. Its gap is under 0.3 eV, so no response was calculated.", "HSE06": 4.21}]}, {"quantity": "the wurtzite phase's thickness coupling kt², in %", "methods_and_checks": ["DFT, for one domain at 0 K, from structures that the learned potential PET-MAD proposed. Each functional has its own relaxations. Against measurements, the coupling of stress-free cells in r²SCAN+rVV10 had errors of −4 to +94% (7 values) in AlN and its alloys."], "members": [{"member": "Mg", "note": "Its own record lists a doubt. In r²SCAN+rVV10, r²SCAN, PBEsol and LDA the wurtzite phase's gap is under 0.6 eV, where a functional's error in the gap can weigh heavily on the responses.", "r²SCAN+rVV10": 9.5, "r²SCAN": 8.6, "PBEsol": 10.7, "LDA": 11.9, "HSE06": 8.5}, {"member": "Ca", "note": "No value in r²SCAN+rVV10. It had 1 of its 24 columns turn over."}, {"member": "Zn", "note": "No value in r²SCAN+rVV10. Its gap is under 0.3 eV, so no response was calculated.", "HSE06": 4.4}]}, {"quantity": "the wurtzite phase's C33, in GPa", "methods_and_checks": ["DFT, for one domain at 0 K, from structures that the learned potential PET-MAD proposed. Each functional has its own relaxations. Against measurements, the stiffness of stress-free cells in r²SCAN+rVV10 had errors of −16 to +14% (19 values) in AlN and its alloys."], "members": [{"member": "Mg", "note": "Its own record lists a doubt. In r²SCAN+rVV10, r²SCAN, PBEsol and LDA the wurtzite phase's gap is under 0.6 eV, where a functional's error in the gap can weigh heavily on the responses.", "r²SCAN+rVV10": 250.0, "r²SCAN": 251.0, "PBEsol": 225.0, "LDA": 233.0, "HSE06": 251.0}, {"member": "Ca", "note": "No value in r²SCAN+rVV10. It had 1 of its 24 columns turn over."}, {"member": "Zn", "note": "No value in r²SCAN+rVV10. Its gap is under 0.3 eV, so no response was calculated.", "HSE06": 301.0}]}]}